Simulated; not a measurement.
{"formula": "LaBiIn2Se4", "space_group": "P2/m", "property": "band gap", "method": {"name": "HSE06, without phonons or spin–orbit coupling, but for the values that name the coupling", "program": "dft", "known_error": "In our tests on 27 semiconductors to which it gave under 1 eV, HSE06 missed the measured gap by 0.2 eV on average."}, "notes": ["The change that spin–orbit coupling makes to the gap is from HSE06 made self-consistent with it.", "In our tests on 16 gaps under 4 eV, HSE06 with the coupling was 0.2 eV narrower than measured on average, and it can be 1 eV narrower in an ionic crystal.", "Coordinates of k are in the reciprocal axes of the conventional cell."], "caution": "Some of these results are doubtful; see the notes after them.", "structure": {"cell": {"a": 7.438, "b": 4.297, "c": 7.887, "beta": 108.42}, "sites": [["La", "1a", 0, 0, 0], ["Bi", "1e", 0.5, 0.5, 0], ["In", "1f", 0, 0.5, 0.5], ["In", "1g", 0.5, 0, 0.5], ["Se", "2m", 0.2605, 0, 0.7754], ["Se", "2n", 0.2429, 0.5, 0.2232]], "relaxed_in": "r²SCAN+rVV10", "starting_structure": "a calculated one from the Alexandria database"}, "values": {"band_gap_eV": 0.26, "gap_type": "indirect", "valence_top_at": "zone-boundary point k = (0, 0, 0.5)", "conduction_bottom_at": "Γ", "least_direct_gap_eV": 0.75, "least_direct_gap_at": "Γ", "band_gap_with_spin_orbit_eV": 0.0}, "ground_state": {"method": "r²SCAN+rVV10", "program": "dft", "energy_above_hull_meV_per_atom": 158, "band_gap_eV": 0.08, "band_gap_with_spin_orbit_eV": 0.0, "magnetic_order": "none"}, "notes_on_the_results": {"notes": ["With the coupling, any gap is under 0.05 eV.", "The remaining notes are on the crystal's structure and ground state.", "Spin–orbit coupling takes the ground state's density of states at the Fermi level from 0.00 to 0.02 per eV per atom."]}, "run_times": {"this_property": ["HSE06 single point with band energies, 6 runs (8 atoms): from 12 s (16 k-points, bands at 1 k-point) to 35 s (72 k-points, bands at 5 k-points) on 16 vCPUs (AMD EPYC), summing to 2.1 min.", "HSE06+SOC single point with band energies (8 atoms, 45 k-points, bands at 1 k-point): 1.7 min on 32 vCPUs (AMD EPYC).", "Together these used 87 vCPU-minutes."]}}